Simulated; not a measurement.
{"case": "Pt in place of Co at the interface of CoSi₂(001) on Si(001), with half a plane of Co", "method": "The results below are calculated by density functional theory, and not measured. Each follows the name of its functional. The learned potential PET-MAD relaxed 146 starting structures. From its lowest and displacements of the best, r²SCAN in our DFT code (PAW, 500 eV, Gaussian smearing of 0.1 eV) relaxed 13 to 0.02 eV/Å on a shifted 3×3 k-mesh, and gave the listed sites' values on 6×6. The slab has a dipole correction. Its two ends are held, at the distance that PET-MAD's relaxation or else the clean cell gave, unless r²SCAN's stress across it was over 0.3 GPa and so reset that. HSE06, also in our DFT code, ran on the whole cell at r²SCAN's structures. Its value is its difference from r²SCAN on 4×4, added to r²SCAN's. Taking that on 3×3 instead moves the energies and shifts that are given by up to 0.01 eV. For 2 of HSE06's sites our DFT code warned that a state with a gap or unpaired electrons might lie lower, which wasn't pursued. Band edges are the bulk crystal's in the same functional, placed in the cell by the potential at its atoms. For the lower density, only each region's lowest site, and any undistorted rival of a distorted one, were relaxed again by r²SCAN in a wider cell, with spin where they had it and values on 3×3. The meshes leave a change of under about 0.03 eV between the densities unresolved. A site has spin only where a moment is given. Nothing has spin–orbit coupling.", "check_against_measurements": "This method failed its check against measurements: r²SCAN missed 14 segregation and partition energies at silicides and germanides by 0.46 eV (root mean square), against 0.28 eV for guessing zero, though nearly all of those rest on one study each and about half weren't at equilibrium. Its shifts at the lowest site missed 22 measured changes in the effective barrier, mostly at unknown densities of dopant, by 0.26 eV, against 0.29 eV for guessing no change, and had the right sign for only 11 of the 15 that were 0.1 eV or more. No measurement tested the segregation energy from the semiconductor's interior, which site is lowest, the barriers themselves, or any value in HSE06 or at the lower density.", "numerical_checks": "In 24 cases at contacts, r²SCAN single points in VASP came within 0.08 eV of our DFT code's for one segregation energy each and any shift, and a finer k-mesh moved those by up to 0.04 eV. A longer search found no lower site for that energy but for a form of Se in Si that only a dense sheet can take. A slab thinner by a fifth moved four dopants' energies at one contact by up to 0.07 eV from the semiconductor's interior and 0.13 eV from the metal's.", "limits": "This is one ordered interface at 0 K, with one dopant atom in each cell. It has no steps, dislocations, vacancies, clusters or second phases, which can dominate a real sample, and nothing tests whether so much of the dopant would dissolve.", "interface": "Calculated figures here are r²SCAN's, unless another method is named. CoSi₂ (fluorite type, space group Fm-3m, with a = 5.32 Å before straining) is laid with its (001) face on Si(001), and its [1 0 0] direction along the semiconductor's [1 0 0]. The semiconductor has r²SCAN's own lattice, and the contact is strained to fit it, by +2.4% both along that direction and across it. That leaves it under a mean tension of 3.8 GPa, which a relaxed film lacks. That stress lowers a dopant's energy inside the contact by about 0.12 eV for each 5 Å³ that it adds, and does the opposite for one that shrinks the crystal. The Si ends in a plane of 4 Si, with 2 bonds between those atoms. The next plane has 2 Co, and the one over it 8 Si. The bonds from the semiconductor to the contact, up to 1.2 times the sum of the covalent radii, are 6 Si–Co of 2.31 to 2.32 Å and 4 Si–Si of 2.37 to 2.48 Å. The slab has 30 Å of the semiconductor under 14 Å of the contact. The contact's far face is held on the strained crystal's sites, and is bare. Hydrogen closes every bond of the semiconductor's far face. The learned potential PET-MAD searched over where each crystal ends and how the two lie, with single atoms of Co and Si added or removed, and r²SCAN relaxed 10 of its lowest structures. The lowest of those was taken. Short anneals with that potential then found no lower arrangement of the same atoms. The search may have missed a lower structure, and kept only abrupt ones, so any mixing or further reaction of the two crystals is left out. The structure wasn't compared with a measured one.", "definitions": "The segregation energy is that of the cell with Pt on the lowest site found at the interface, less that with it on the lowest found in one side's interior, both in place of Co. It is negative where the dopant prefers the interface, which reaches from about 3.8 Å under the boundary to 3.8 Å over it. The boundary is the height at which Si, below, meets CoSi₂. The energies in sites count from that lowest site at the interface. Every cell is neutral and has one dopant, so in an interior too the dopants form a sheet. Its carriers can pass to the other side, 1 to 2 nm away, so that reference isn't a bulk crystal's at a set Fermi level. The shift is the doped cell's barrier for electrons less the clean cell's, from the electrostatic potential at the deep atoms of each side, so that it includes any band bending in the first 1 to 2 nm. The barrier for holes changes by as much the other way. A barrier lies between the Fermi level and a band edge of bulk Si, and is negative where the Fermi level is in that band. Pt was also tried in place of Si or as an interstitial, with DFT only where the potential put that near the lowest. Sites that replace different atoms are compared at the chemical potentials that the crystals Si and CoSi₂ set.", "warnings": ["In r²SCAN the fit leaves CoSi₂ under a mean tension of 3.8 GPa, which can move a misfitting dopant's energy there by tenths of an eV from a relaxed film's."], "dopant_density_in_1e14_per_cm2": 1.69, "segregation_energy_eV": {"from the interior of CoSi₂": {"r2SCAN": -0.17, "HSE06": -0.15}}, "electron_barrier_shift_eV": {"r2SCAN": -0.11, "HSE06": -0.15}, "lowest_site_at_the_interface": {"relaxed_in": "r2SCAN", "place": "the first atomic layer of CoSi₂", "sort": "in place of Co", "height_over_the_boundary_A": 0.6, "neighbours": "7 Si at 2.42 to 2.45 Å", "replaces_atom": 107}, "barriers_eV": {"r2SCAN": {"clean": {"for electrons": 0.59, "for holes": 0.19}, "doped": {"for electrons": 0.48, "for holes": 0.3}}, "HSE06": {"clean": {"for electrons": 0.81, "for holes": 0.35}, "doped": {"for electrons": 0.66, "for holes": 0.5}}}, "at_a_lower_density_in_r2SCAN": {"dopant_density_in_1e14_per_cm2": 0.84, "segregation_energy_eV": {"from the interior of CoSi₂": -0.18}, "electron_barrier_shift_eV": -0.05, "neighbours_at_the_interface": "7 Si at 2.43 to 2.46 Å"}, "over_all_sorts_of_site_in_r2SCAN": {"lowest_sort": {"at the interface": "in place of Co", "inside Si": "in place of Si", "inside CoSi₂": "in place of Co"}, "segregation_energy_eV": {"from the interior of Si": -1.94, "from the interior of CoSi₂": -0.17}, "electron_barrier_shift_eV": -0.11}, "sites": [{"relaxed_in": "r2SCAN", "place": "the interior of Si", "sort": "in place of Si", "height_over_the_boundary_A": -14.0, "neighbours": "4 Si at 2.35 Å", "replaces_atom": 54, "counts_as_the_interface": false, "energy_eV": {"r2SCAN": 1.94}, "raises_the_upper_ends_levels_against_the_lowers_by_eV": {"r2SCAN": 0.32}}, {"relaxed_in": "r2SCAN", "place": "the first atomic layer of CoSi₂", "sort": "in place of Co", "height_over_the_boundary_A": 0.6, "neighbours": "7 Si at 2.42 to 2.45 Å", "replaces_atom": 107, "counts_as_the_interface": true, "energy_eV": {"r2SCAN": 0.0, "HSE06": 0.0}, "electron_barrier_shift_eV": {"r2SCAN": -0.11, "HSE06": -0.15}}, {"relaxed_in": "r2SCAN", "place": "the third atomic layer of CoSi₂", "sort": "in place of Co", "height_over_the_boundary_A": 2.9, "neighbours": "8 Si at 2.39 to 2.59 Å", "replaces_atom": 103, "counts_as_the_interface": true, "energy_eV": {"r2SCAN": 0.26}, "electron_barrier_shift_eV": {"r2SCAN": -0.03}}, {"relaxed_in": "r2SCAN", "place": "the third atomic layer of CoSi₂", "sort": "in place of Co", "height_over_the_boundary_A": 3.1, "neighbours": "8 Si at 2.42 to 2.51 Å", "replaces_atom": 110, "counts_as_the_interface": true, "energy_eV": {"r2SCAN": 0.42}, "electron_barrier_shift_eV": {"r2SCAN": -0.02}}, {"relaxed_in": "r2SCAN", "place": "the interior of CoSi₂", "sort": "in place of Co", "height_over_the_boundary_A": 8.3, "neighbours": "8 Si at 2.46 to 2.48 Å", "replaces_atom": 129, "counts_as_the_interface": false, "energy_eV": {"r2SCAN": 0.17, "HSE06": 0.15}}, {"relaxed_in": "r2SCAN", "place": "the interior of CoSi₂", "sort": "in place of Co", "height_over_the_boundary_A": 8.3, "neighbours": "8 Si at 2.47 Å", "replaces_atom": 132, "counts_as_the_interface": false, "energy_eV": {"r2SCAN": 0.19}}], "change_in_an_electrons_potential_energy": {"about": "In r²SCAN, with the dopant on that lowest site: the median over the other atoms in slices of 4 Å, against the deep atoms of Si.", "height_over_the_boundary_A": [-30, -26, -22, -18, -14, -10, -6, -2, 2, 6, 10, 13], "eV": [0.0, 0.0, 0.0, 0.0, 0.0, 0.0, 0.0, -0.02, 0.01, 0.11, 0.11, 0.11]}, "structures": {"about": "Cartesian positions in Å, both relaxed in r²SCAN. The doped one has the lowest site at the interface, and began from PET-MAD's relaxed structure. Atoms count from 1.", "cell": [[7.6993, 0.0, 0.0], [0.0, 7.6993, 0.0], [0.0, 0.0, 59.4562]], "boundary_z": 38.17, "held_atoms": [1, 2, 9, 10, 17, 18, 25, 26, 33, 34, 35, 36, 37, 38, 39, 40, 144, 145, 146, 152, 153, 154, 160, 161, 162, 168, 169, 170], "clean": ["Si 3.557 3.856 7.873", "Si 3.905 5.781 9.158", "Si 5.825 1.931 10.518", "Si 5.788 3.856 11.878", "Si 0.014 0.006 13.238", "Si 0.016 1.931 14.600", "Si 1.941 5.781 15.961", "Si 1.941 0.007 17.323", "Si 3.557 0.006 7.874", "Si 3.905 1.931 9.159", "Si 5.825 5.781 10.518", "Si 5.788 0.006 11.878", "Si 0.014 3.856 13.239", "Si 0.016 5.781 14.600", "Si 1.941 1.931 15.961", "Si 1.941 3.856 17.321", "Si 7.406 3.856 7.874", "Si 0.055 5.781 9.159", "Si 1.976 1.931 10.518", "Si 1.939 3.856 11.878", "Si 3.863 0.007 13.238", "Si 3.866 1.931 14.600", "Si 5.791 5.781 15.961", "Si 5.790 0.007 17.323", "Si 7.406 0.007 7.874", "Si 0.055 1.931 9.159", "Si 1.976 5.781 10.518", "Si 1.939 0.006 11.878", "Si 3.863 3.856 13.239", "Si 3.866 5.781 14.600", "Si 5.791 1.931 15.961", "Si 5.790 3.856 17.321", "H 2.083 3.855 7.671", "H 4.123 3.855 6.500", "H 2.083 0.006 7.673", "H 4.122 0.007 6.500", "H 0.273 3.855 6.500", "H 5.933 3.857 7.672", "H 5.933 0.007 7.671", "H 0.273 0.007 6.500", "Si 3.866 3.856 18.682", "Si 3.866 5.780 20.045", "Si 5.790 1.933 21.406", "Si 5.790 3.856 22.771", "Si 0.016 0.007 24.124", "Si 0.016 1.927 25.491", "Si 1.940 5.788 26.851", "Si 1.940 0.006 28.226", "Si 3.865 3.859 29.555", "Si 3.866 0.007 18.684", "Si 3.866 1.933 20.045", "Si 5.790 5.780 21.406", "Si 5.790 0.007 22.764", "Si 0.016 3.856 24.133", "Si 0.016 5.786 25.489", "Si 1.940 1.925 26.853", "Si 1.940 3.858 28.199", "Si 3.865 0.006 29.593", "Si 0.016 3.856 18.682", "Si 0.016 5.780 20.045", "Si 1.941 1.933 21.406", "Si 1.941 3.856 22.771", "Si 3.865 0.007 24.124", "Si 3.865 1.927 25.491", "Si 5.790 5.788 26.851", "Si 5.790 0.006 28.226", "Si 0.016 3.859 29.555", "Si 0.016 0.007 18.684", "Si 0.016 1.933 20.045", "Si 1.941 5.780 21.406", "Si 1.941 0.007 22.764", "Si 3.865 3.856 24.133", "Si 3.865 5.786 25.490", "Si 5.790 1.925 26.853", "Si 5.790 3.858 28.199", "Si 0.016 0.006 29.593", "Si 3.865 5.761 30.938", "Si 5.790 1.959 32.291", "Si 5.790 3.851 33.711", "Si 0.015 0.000 34.945", "Si 0.015 1.873 36.401", "Si 1.940 6.361 37.618", "Si 3.865 1.953 30.931", "Si 5.790 5.756 32.300", "Si 5.790 0.013 33.601", "Si 0.015 3.849 35.095", "Si 0.015 5.826 36.381", "Si 1.940 1.075 37.645", "Si 0.016 5.761 30.938", "Si 1.940 1.958 32.291", "Si 1.940 3.851 33.711", "Si 3.865 0.000 34.945", "Si 3.865 1.873 36.401", "Si 5.790 6.361 37.619", "Si 0.016 1.953 30.932", "Si 1.940 5.756 32.300", "Si 1.940 0.013 33.601", "Si 3.865 3.849 35.095", "Si 3.865 5.827 36.380", "Si 5.790 1.075 37.645", "Si 5.792 5.860 39.940", "Si 3.865 7.671 40.126", "Co 1.940 3.902 41.132", "Si 3.865 3.863 42.520", "Si 1.940 5.732 42.592", "Co 0.015 1.969 43.853", "Co 3.865 1.752 38.726", "Si 5.790 1.854 39.991", "Si 3.865 3.625 39.972", "Co 1.940 7.674 41.364", "Si 3.865 0.022 42.622", "Si 1.940 1.966 42.557", "Co 0.015 5.757 43.863", "Si 1.939 5.860 39.940", "Si 0.015 7.670 40.125", "Co 5.790 3.902 41.132", "Si 0.015 3.862 42.520", "Si 5.789 5.732 42.592", "Co 3.865 1.969 43.853", "Co 0.015 1.753 38.726", "Si 1.940 1.854 39.990", "Si 0.015 3.625 39.971", "Co 5.790 7.674 41.364", "Si 0.015 0.023 42.622", "Si 5.790 1.966 42.557", "Co 3.865 5.757 43.863", "Si 1.940 1.945 45.166", "Si 0.015 3.859 45.186", "Co 5.790 0.016 46.464", "Si 1.940 5.786 45.166", "Si 0.015 0.015 45.166", "Co 5.790 3.866 46.477", "Si 5.790 1.945 45.166", "Si 3.865 3.859 45.186", "Co 1.940 0.016 46.464", "Si 5.790 5.786 45.166", "Si 3.865 0.015 45.166", "Co 1.940 3.866 46.477", "Si 0.015 0.023 47.770", "Si 5.790 1.938 47.780", "Co 3.865 5.795 49.073", "Si 5.789 5.793 50.374", "Si 3.865 0.018 50.376", "Co 1.940 3.868 51.663", "Si 3.865 3.868 52.956", "Si 1.940 5.793 52.956", "Si 0.015 3.866 47.774", "Si 5.790 5.790 47.776", "Co 3.865 1.942 49.078", "Si 5.789 1.942 50.372", "Si 3.865 3.868 50.377", "Co 1.940 0.018 51.663", "Si 3.865 0.019 52.956", "Si 1.940 1.943 52.956", "Si 3.865 0.023 47.770", "Si 1.940 1.938 47.780", "Co 0.015 5.795 49.073", "Si 1.940 5.793 50.374", "Si 0.015 0.018 50.376", "Co 5.789 3.868 51.663", "Si 0.015 3.868 52.956", "Si 5.790 5.793 52.956", "Si 3.865 3.866 47.774", "Si 1.940 5.790 47.775", "Co 0.015 1.942 49.078", "Si 1.940 1.942 50.372", "Si 0.015 3.868 50.377", "Co 5.789 0.018 51.663", "Si 0.015 0.019 52.956", "Si 5.790 1.943 52.956"], "doped": ["Si 3.557 3.856 7.757", "Si 3.905 5.781 9.042", "Si 5.825 1.928 10.403", "Si 5.788 3.852 11.764", "Si 0.014 0.000 13.126", "Si 0.017 1.924 14.488", "Si 1.941 5.772 15.851", "Si 1.941 -0.003 17.214", "Si 3.557 0.006 7.757", "Si 3.905 1.931 9.042", "Si 5.825 5.778 10.403", "Si 5.788 0.003 11.764", "Si 0.014 3.850 13.126", "Si 0.017 5.774 14.488", "Si 1.941 1.922 15.850", "Si 1.941 3.846 17.212", "Si 7.406 3.856 7.757", "Si 0.055 5.781 9.042", "Si 1.976 1.928 10.403", "Si 1.939 3.852 11.764", "Si 3.864 0.000 13.126", "Si 3.866 1.924 14.488", "Si 5.791 5.772 15.850", "Si 5.791 -0.004 17.214", "Si 7.406 0.007 7.757", "Si 0.055 1.931 9.042", "Si 1.976 5.778 10.403", "Si 1.939 0.003 11.764", "Si 3.864 3.850 13.126", "Si 3.866 5.774 14.488", "Si 5.791 1.922 15.850", "Si 5.791 3.846 17.212", "H 2.083 3.855 7.555", "H 4.123 3.855 6.384", "H 2.083 0.006 7.556", "H 4.122 0.007 6.384", "H 0.273 3.855 6.384", "H 5.933 3.857 7.555", "H 5.933 0.007 7.554", "H 0.273 0.007 6.384", "Si 3.866 3.844 18.575", "Si 3.866 5.767 19.938", "Si 5.791 1.917 21.301", "Si 5.791 3.840 22.666", "Si 0.016 -0.011 24.022", "Si 0.016 1.909 25.388", "Si 1.941 5.766 26.751", "Si 1.941 -0.014 28.126", "Si 3.865 3.835 29.459", "Si 3.866 -0.006 18.576", "Si 3.866 1.919 19.938", "Si 5.791 5.764 21.300", "Si 5.791 -0.010 22.660", "Si 0.016 3.839 24.030", "Si 0.016 5.767 25.389", "Si 1.941 1.904 26.750", "Si 1.941 3.834 28.100", "Si 3.865 -0.015 29.494", "Si 0.016 3.844 18.574", "Si 0.016 5.767 19.938", "Si 1.941 1.918 21.301", "Si 1.941 3.840 22.666", "Si 3.866 -0.012 24.021", "Si 3.865 1.908 25.387", "Si 5.790 5.767 26.751", "Si 5.790 -0.014 28.126", "Si 0.015 3.830 29.455", "Si 0.016 -0.006 18.576", "Si 0.016 1.919 19.938", "Si 1.941 5.764 21.300", "Si 1.941 -0.010 22.660", "Si 3.866 3.838 24.029", "Si 3.865 5.766 25.388", "Si 5.789 1.904 26.750", "Si 5.789 3.834 28.100", "Si 0.016 -0.016 29.492", "Si 3.865 5.741 30.839", "Si 5.789 1.930 32.202", "Si 5.790 3.832 33.612", "Si 0.014 -0.026 34.866", "Si 0.015 1.875 36.300", "Si 1.935 6.324 37.561", "Si 3.865 1.928 30.839", "Si 5.794 5.731 32.197", "Si 5.796 -0.021 33.509", "Si 0.015 3.846 34.996", "Si 0.015 5.805 36.311", "Si 1.875 1.032 37.520", "Si 0.015 5.735 30.831", "Si 1.940 1.930 32.202", "Si 1.940 3.832 33.612", "Si 3.864 -0.075 34.842", "Si 3.865 1.816 36.240", "Si 5.793 6.324 37.561", "Si 0.015 1.925 30.839", "Si 1.936 5.731 32.197", "Si 1.933 -0.021 33.509", "Si 3.865 3.824 34.996", "Si 3.864 5.782 36.321", "Si 5.853 1.031 37.520", "Si 5.771 5.856 39.896", "Si 3.865 7.578 40.152", "Co 1.921 3.928 41.151", "Si 3.864 3.872 42.524", "Si 1.931 5.761 42.600", "Co 0.014 1.972 43.838", "Pt 3.864 1.836 38.691", "Si 5.892 1.892 40.013", "Si 3.863 3.869 40.006", "Co 1.930 7.681 41.328", "Si 3.865 0.026 42.616", "Si 1.943 1.974 42.552", "Co 0.014 5.775 43.877", "Si 1.957 5.857 39.896", "Si 0.015 7.687 40.084", "Co 5.807 3.927 41.150", "Si 0.014 3.884 42.524", "Si 5.796 5.760 42.600", "Co 3.864 1.971 43.841", "Co 0.014 1.774 38.666", "Si 1.836 1.893 40.012", "Si 0.014 3.693 39.932", "Co 5.801 7.680 41.328", "Si 0.016 0.019 42.611", "Si 5.785 1.973 42.552", "Co 3.864 5.770 43.866", "Si 1.939 1.950 45.161", "Si 0.014 3.862 45.178", "Co 5.788 0.024 46.462", "Si 1.941 5.792 45.166", "Si 0.014 0.031 45.163", "Co 5.789 3.868 46.475", "Si 5.789 1.950 45.161", "Si 3.864 3.863 45.178", "Co 1.940 0.024 46.462", "Si 5.786 5.792 45.166", "Si 3.864 0.027 45.163", "Co 1.939 3.868 46.475", "Si 0.015 0.024 47.769", "Si 5.788 1.942 47.779", "Co 3.864 5.796 49.073", "Si 5.790 5.793 50.373", "Si 3.864 0.020 50.378", "Co 1.940 3.868 51.663", "Si 3.865 3.868 52.956", "Si 1.940 5.793 52.956", "Si 0.014 3.867 47.771", "Si 5.788 5.797 47.773", "Co 3.864 1.943 49.078", "Si 5.790 1.943 50.371", "Si 3.864 3.868 50.379", "Co 1.940 0.018 51.663", "Si 3.865 0.019 52.956", "Si 1.940 1.943 52.956", "Si 3.864 0.023 47.770", "Si 1.940 1.942 47.779", "Co 0.015 5.796 49.070", "Si 1.939 5.793 50.373", "Si 0.015 0.020 50.378", "Co 5.789 3.868 51.663", "Si 0.015 3.868 52.956", "Si 5.790 5.793 52.956", "Si 3.864 3.866 47.771", "Si 1.940 5.797 47.773", "Co 0.015 1.943 49.076", "Si 1.939 1.943 50.371", "Si 0.015 3.869 50.378", "Co 5.789 0.018 51.663", "Si 0.015 0.019 52.956", "Si 5.790 1.943 52.956"]}, "run_times": ["r²SCAN relaxation in our DFT code, 18 runs (170 to 340 atoms): 180 to 912 s each on 16 vCPUs (AMD EPYC).", "search of the dopant's sites with the learned potential PET-MAD (170 atoms): 483 s on 16 vCPUs (Intel Xeon).", "r²SCAN single point in our DFT code, 19 runs (2 to 340 atoms): 3 to 632 s each on 16 vCPUs (AMD EPYC, Intel Xeon).", "run in our DFT code that needed a larger machine (170 atoms): 2,148 s on 32 vCPUs (AMD EPYC).", "r²SCAN single point in our DFT code (170 atoms): 1,873 s on 60 vCPUs (Intel Xeon).", "HSE06 single point in our DFT code, 6 runs (170 atoms): 335 to 499 s each on 32 vCPUs (AMD EPYC).", "r²SCAN band edges of a bulk crystal in our DFT code, 2 runs (2 atoms): 5 s each on 16 vCPUs (AMD EPYC).", "HSE06 band edges of a bulk crystal in our DFT code (2 atoms): 7 s on 16 vCPUs (AMD EPYC)."]}